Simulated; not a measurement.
{"series": "A metal's adatom takes a ligand from the terrace and desorbs (the metal and its face: Al on NiAl(110); the element that it takes: Cl; its other ligands, which are O atoms: 0; the atoms of that element on the cell's terrace: 6)", "what_changes": "the atoms of that element that it already has", "about": "These values are gathered from the members' own records, and the series may have further members that aren't given here. A pair of members is compared in the methods that have both. The methods disagree on it if two put it in opposite orders, each by more than any stated margin, and it's otherwise too close to tell if one is within that margin. Signs are counted likewise. A percentage is null where the mean size is within the margin. Agreement between methods doesn't show that they're right.", "quantities": [{"quantity": "the reaction energy of the ligand's uptake, to the lowest adsorbed product found, in eV", "methods_and_checks": ["Plane-wave PAW DFT on slabs in the DFT code, with no zero-point terms. A learned potential proposed the structures, r²SCAN+rVV10 converged them, and any other method is a single point on those. This sort of step hasn't been checked against measurements. In a related check of 14 measured bonds of H, O, Cl and I atoms to metals, r²SCAN+rVV10 overbound by a mean 12% (28% in the four with a halogen), where RPBE erred by 5%. RPBE has no dispersion term, so can put a state that dispersion binds, as it does a large adsorbed molecule, far too high. The methods' agreement is therefore also counted without it."], "members": [{"member": "1", "note": "Its own record lists a doubt.", "r²SCAN+rVV10": -0.54, "rev-vdW-DF2": -0.47, "RPBE": -0.48}, {"member": "2", "note": "Its own record lists a doubt.", "r²SCAN+rVV10": -0.6, "rev-vdW-DF2": -0.58, "RPBE": -0.6}], "agreement": {"margin": 0.03, "all methods but RPBE": {"on_each_member's_sign": {"agree": 2, "disagree": 0}, "on_each_pair's_order": {"agree": 1, "disagree": 0}}, "all methods": {"on_each_member's_sign": {"agree": 2, "disagree": 0}, "on_each_pair's_order": {"agree": 1, "disagree": 0}}, "rev-vdW-DF2 against r²SCAN+rVV10": {"on_each_member's_sign": {"agree": 2, "disagree": 0}, "on_each_pair's_order": {"agree": 1, "disagree": 0}, "mean_difference": 0.045, "mean_absolute_difference_as_percent_of_the_mean_size": 7.9, "mean_absolute_difference_in_changes_between_members_as_percent_of_their_mean_size": 83.3}, "RPBE against r²SCAN+rVV10": {"on_each_member's_sign": {"agree": 2, "disagree": 0}, "on_each_pair's_order": {"agree": 1, "disagree": 0}, "mean_difference": 0.03, "mean_absolute_difference_as_percent_of_the_mean_size": 5.3, "mean_absolute_difference_in_changes_between_members_as_percent_of_their_mean_size": 100.0}}}, {"quantity": "the desorption energy of the lowest adsorbed product found, in eV", "methods_and_checks": ["Plane-wave PAW DFT on slabs in the DFT code, with no zero-point terms. A learned potential proposed the structures, r²SCAN+rVV10 converged them, and any other method is a single point on those. This sort of step hasn't been checked against measurements. In a related check of 14 measured bonds of H, O, Cl and I atoms to metals, r²SCAN+rVV10 overbound by a mean 12% (28% in the four with a halogen), where RPBE erred by 5%. RPBE has no dispersion term, so can put a state that dispersion binds, as it does a large adsorbed molecule, far too high. The methods' agreement is therefore also counted without it."], "members": [{"member": "1", "note": "Its own record lists a doubt.", "r²SCAN+rVV10": 3.54, "rev-vdW-DF2": 3.16, "RPBE": 2.16}, {"member": "2", "note": "Its own record lists a doubt.", "r²SCAN+rVV10": 2.28, "rev-vdW-DF2": 1.99, "RPBE": 0.6}], "agreement": {"margin": 0.03, "all methods but RPBE": {"on_each_member's_sign": {"agree": 2, "disagree": 0}, "on_each_pair's_order": {"agree": 1, "disagree": 0}}, "all methods": {"on_each_member's_sign": {"agree": 2, "disagree": 0}, "on_each_pair's_order": {"agree": 1, "disagree": 0}}, "rev-vdW-DF2 against r²SCAN+rVV10": {"on_each_member's_sign": {"agree": 2, "disagree": 0}, "on_each_pair's_order": {"agree": 1, "disagree": 0}, "mean_difference": -0.335, "mean_absolute_difference_as_percent_of_the_mean_size": 11.5, "mean_absolute_difference_in_changes_between_members_as_percent_of_their_mean_size": 7.1}, "RPBE against r²SCAN+rVV10": {"on_each_member's_sign": {"agree": 2, "disagree": 0}, "on_each_pair's_order": {"agree": 1, "disagree": 0}, "mean_difference": -1.53, "mean_absolute_difference_as_percent_of_the_mean_size": 52.6, "mean_absolute_difference_in_changes_between_members_as_percent_of_their_mean_size": 23.8}}}, {"quantity": "the reaction energy, to the product in the gas, in eV", "methods_and_checks": ["Plane-wave PAW DFT on slabs in the DFT code, with no zero-point terms. A learned potential proposed the structures, r²SCAN+rVV10 converged them, and any other method is a single point on those. This sort of step hasn't been checked against measurements. In a related check of 14 measured bonds of H, O, Cl and I atoms to metals, r²SCAN+rVV10 overbound by a mean 12% (28% in the four with a halogen), where RPBE erred by 5%. RPBE has no dispersion term, so can put a state that dispersion binds, as it does a large adsorbed molecule, far too high. The methods' agreement is therefore also counted without it."], "members": [{"member": "1", "note": "Its own record lists a doubt.", "r²SCAN+rVV10": 3.01, "rev-vdW-DF2": 2.68, "RPBE": 1.68}, {"member": "2", "note": "Its own record lists a doubt.", "r²SCAN+rVV10": 1.68, "rev-vdW-DF2": 1.41, "RPBE": 0.0}], "agreement": {"margin": 0.03, "all methods but RPBE": {"on_each_member's_sign": {"agree": 2, "disagree": 0}, "on_each_pair's_order": {"agree": 1, "disagree": 0}}, "all methods": {"on_each_member's_sign": {"agree": 1, "disagree": 0, "too_close_to_tell": 1}, "on_each_pair's_order": {"agree": 1, "disagree": 0}}, "rev-vdW-DF2 against r²SCAN+rVV10": {"on_each_member's_sign": {"agree": 2, "disagree": 0}, "on_each_pair's_order": {"agree": 1, "disagree": 0}, "mean_difference": -0.3, "mean_absolute_difference_as_percent_of_the_mean_size": 12.8, "mean_absolute_difference_in_changes_between_members_as_percent_of_their_mean_size": 4.5}, "RPBE against r²SCAN+rVV10": {"on_each_member's_sign": {"agree": 1, "disagree": 0, "too_close_to_tell": 1}, "on_each_pair's_order": {"agree": 1, "disagree": 0}, "mean_difference": -1.5, "mean_absolute_difference_as_percent_of_the_mean_size": 64.2, "mean_absolute_difference_in_changes_between_members_as_percent_of_their_mean_size": 26.3}}}]}